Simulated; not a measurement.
{"material": "amorphous Zr₉₃Nb₇ oxide", "family": "optical oxide films and glasses", "design": {"base": "Zr", "second": "Nb", "second_percent": 7, "third": null, "third_percent": 0, "fourth": null, "fourth_percent": 0}, "nominal_atomic_percent": {"Nb": 2.31, "O": 67.05, "Zr": 30.64}, "method": "The learned potential PET-MAD-S 1.6 cooled 6 melts of about 100 atoms (starting temperature 3600 to 4200 K) at 80 to 92 K/ps, with its pressure corrected to DFT's, to 45% of their starting temperature, and then to 300 K in a few ps. r²SCAN+rVV10 then relaxed each glass's atoms and volume at 0 K. Springs kept the hot anions from pairing. So fast a quench leaves more disorder than a real glass has, and the composition may really crystallise or unmix. VASP then calculated the cells in r²SCAN+rVV10 at one k-point, without spin. A cell counts as relaxed if no force is over 0.15 eV/Å. A learned potential proposes how the ions follow a strain or a field, and directions in which it slides are pinned. That can leave one cell's modulus a fifth too high. The moduli are Voigt's averages, an upper bound. Neighbours are counted within 1.32 times the cation's usual distance to its three nearest anions, and their means are over the cations. The mean bond length averages each kind of bond's median. The formation energy is from the elements' crystals and molecules, whose runs had their own cutoff and k-meshes, with no correction. The electrons' responses are plain r²SCAN's. The spectrum is of independent electrons on a finer mesh, with the empty bands raised by HSE06's shift. Tauc's line is fitted where α is 30,000 to 200,000 per cm, and no gap is given where it ends well below the cells' lowest transitions. The index is at 633 nm, from ε∞ in a finite field, with that spectrum's dispersion.", "check_against_measurements": {"summary": "Against measurements on dense films and bulk glasses of oxides and oxynitrides, this method's mean error, and its root-mean-square error in a change, were: density 1% low and 5% (45 cases); Young's modulus 18% low and 21% (29 cases); index 1% high and 3% (34 cases); dielectric constant κ 3% low and 37% (76 cases); Tauc gap 13% low and 23% (31 cases, and 1 with no value). Over amorphous materials of all sorts, they were 1% high and 2% for 50 bond lengths, and 1% high and 13% for 53 coordination numbers. No formation energy or thermal conductivity was compared.", "properties": {"density": {"bar": "met", "least_change_taken_as_resolved": "12%"}, "Young's modulus": {"bar": "missed, with an error in a change of 21% (23% among films), against a bar of 11% and 64% for predicting no change", "least_change_taken_as_resolved": "26%"}, "refractive index": {"bar": "missed, with an error in a change of 4.1% among films, against a bar of 3.5% and 19% for predicting no change", "least_change_taken_as_resolved": "7%"}, "dielectric constant κ": {"bar": "missed, with an error in a change of 37% (45% among films), against a bar of 15% and 90% for predicting no change", "least_change_taken_as_resolved": "57%"}, "Tauc gap": {"bar": "missed, with an error in a change of 23%, against a bar of 9% and 39% for predicting no change", "least_change_taken_as_resolved": "26%"}, "mean bond length": {"bar": "missed, with an error in a change of 2.7% among films, against a bar of 2% and 22% for predicting no change", "least_change_taken_as_resolved": "4%"}, "mean coordination number": {"bar": "missed, with an error in a change of 13% (15% among films), against a bar of 10% and 69% for predicting no change", "least_change_taken_as_resolved": "17%"}}}, "known_limit": "In the comparison with measurements, five of nine films with much La or Zr had a calculated κ of 1.6 to 1.8 times the measured one, though two of LaLuO₃ had a third too little. So a rise in κ that comes from adding either may not be real.", "density_g_per_cm3": {"mean": 5.506, "standard_error": 0.063, "cells": 6}, "youngs_modulus_gpa": {"mean": 140.179, "standard_error": 4.036, "cells": 6}, "refractive_index": {"mean": 2.221, "standard_error": 0.015, "cells": 4}, "static_dielectric_constant": {"mean": 24.961, "standard_error": 0.857, "cells": 4}, "tauc_gap_ev": {"mean": 4.6, "standard_error": 0.108, "cells": 4}, "mean_coordination": {"mean": 6.569, "standard_error": 0.064, "cells": 6}, "mean_bond_length_angstrom": {"mean": 2.122, "standard_error": 0.003, "cells": 6}, "formation_energy_ev_per_atom": {"mean": -3.601, "standard_error": 0.01, "cells": 6}, "reuss_lower_bound_on_youngs_modulus_gpa": 126.667, "neighbours": {"Nb": {"O": {"number": 6.143, "median_distance_angstrom": 1.986}}, "O": {"Nb": {"number": 0.214, "median_distance_angstrom": 1.986}, "Zr": {"number": 3.012, "median_distance_angstrom": 2.132}}, "Zr": {"O": {"number": 6.601, "median_distance_angstrom": 2.132}}}, "spectrum": {"note": "Near and below the gap it includes the defect states that so fast a quench leaves.", "photon_energy_ev": [3.6, 4.1, 4.6, 5.1, 5.6, 6.1, 6.6, 7.1, 7.6], "epsilon_2": [0.0, 0.001, 0.049, 0.337, 0.997, 2.313, 3.998, 5.464, 6.172]}, "notes_on_the_results": {"remarks": ["HSE06's highest filled and lowest empty levels at Γ, which may be a defect's, lie 4.87, 4.69, 4.44, 4.23 eV apart in the cells. It puts the six levels on each side of the gap 1.11 eV further apart, on average, than r²SCAN does.", "Tauc's line is fitted to the cells' mean r²SCAN spectrum of independent electrons, raised by that much, where α is 30,000 to 200,000 cm⁻¹. α first reaches 10,000 cm⁻¹ at 4.80 eV and 100,000 cm⁻¹ at 5.60 eV.", "The cells' own indices are 2.211, 2.232, 2.186, 2.256, and those cells' mean density is 5.566 g/cm³."]}, "run_times": ["melt and quench on the learned potential PET-MAD-S 1.6 (with VASP's single points, to correct its pressure), 6 runs (97 to 101 atoms): 8,192 to 9,155 s each on 4 vCPUs (AMD EPYC).", "r²SCAN+rVV10 relaxation in VASP, 6 runs (97 to 101 atoms): 340 to 525 s each on 16 vCPUs (AMD EPYC).", "r²SCAN response to a field in VASP, 4 runs (97 to 100 atoms): 1,529 to 2,640 s each on 16 vCPUs (AMD EPYC).", "r²SCAN+rVV10 force constants in VASP, 4 runs (97 to 100 atoms): 465 to 1,065 s each on 16 vCPUs (AMD EPYC, Intel Xeon).", "r²SCAN+rVV10 elastic constants in VASP, 6 runs (97 to 101 atoms): 803 to 1,331 s each on 16 vCPUs (AMD EPYC, Intel Xeon).", "HSE06 levels in VASP, 4 runs (97 to 100 atoms): 183 to 360 s each on 16 vCPUs (AMD EPYC, Intel Xeon).", "r²SCAN optical spectrum in VASP, 4 runs (97 to 100 atoms): 778 to 1,166 s each on 16 vCPUs (AMD EPYC)."]}